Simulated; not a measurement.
{"formula": "C7H6CuIN4", "space_group": "P-1", "property": "orbital make-up of the electronic states", "method": {"name": "r²SCAN+rVV10, with Löwdin's projections of the states", "program": "our DFT code", "known_error": "In our tests on 61 crystals, our DFT code and VASP agreed within 0.05 eV on a centre and 1 point on a share nine times in ten, but another choice of orbitals often changes a share by 10 to 60% of itself, and typically moves a centre by 0.1 eV, or by 0.3 for an early metal's d and 0.7 for a metal's p."}, "notes": ["Our DFT code projects the states on free atoms' orbitals, made orthogonal by Löwdin's method, and our own script averages over energy, so counts and shares are approximate.", "A shell's centre is the mean energy of the middle 80% of its filled states, over all its element's atoms, and its marks are the means around their 10% and 90% points. Its count includes its share of the bonds, so a formally empty shell has one too.", "Energies are from the valence-band top, and states are counted down to −12 eV. A shell may have gaps between its marks, so its centre is a mean and needn't be a level. Weight in a distant band can pull a mark far out, and the centre too.", "The shares of the highest filled and the lowest empty state are means over any states that are degenerate with them. Those within 0.3 eV can differ, since a flatter band nearby can outweigh that state.", "The rest of the states lies in shells that aren't named, such as most elements' outer s, or in no orbital, as between the atoms. Most metals' empty p shells aren't projected on, so their neighbours' counts and shares take in part of that weight.", "These states are calculated without spin–orbit coupling, which would split I 5p.", "The remaining notes are on the crystal's structure and ground state.", "r²SCAN binds monovalent Cu in halides too weakly against divalent Cu and the metal, by 0.3 to 0.5 eV for each Cu atom in our tests against measurement. So it makes the real CuCl, CuBr and CuI unstable, and halides with less Cu too stable.", "r²SCAN+rVV10 puts Cu's and Ag's filled d levels too high, so such a compound's gap is typically 0.6 to 1.1 eV too narrow, and can close."], "caution": "Some of these results are doubtful; see the notes after them.", "values": {"filled_shells": {"Cu 3d": {"electrons_per_atom": 9.7, "centre_eV": -1.11, "lower_mark_eV": -3.1, "upper_mark_eV": -0.3}, "C 2p": {"electrons_per_atom": 2.4, "centre_eV": -6.57, "lower_mark_eV": -10.2, "upper_mark_eV": -2.9}, "N 2p": {"electrons_per_atom": 3.0, "centre_eV": -6.02, "lower_mark_eV": -9.8, "upper_mark_eV": -3.3}, "H 1s": {"electrons_per_atom": 0.6, "centre_eV": -7.61, "lower_mark_eV": -10.4, "upper_mark_eV": -5.3}, "I 5p": {"electrons_per_atom": 5.6, "centre_eV": -2.27, "lower_mark_eV": -3.6, "upper_mark_eV": -0.5}}, "shares_within_0.3_eV_of_the_valence_band_top_percent": {"Cu 3d": 62, "I 5p": 21, "N 2p": 7, "C 2p": 4, "H 1s": 1, "the rest": 6}, "shares_within_0.3_eV_of_the_conduction_band_bottom_percent": {"C 2p": 67, "N 2p": 24, "Cu 3d": 2, "I 5p": 1, "the rest": 6}, "shares_of_the_highest_filled_state_percent": {"Cu 3d": 56, "I 5p": 33, "N 2p": 5, "C 2p": 2, "the rest": 4}, "shares_of_the_lowest_empty_state_percent": {"C 2p": 69, "N 2p": 23, "Cu 3d": 2, "I 5p": 1, "the rest": 5}}, "structure": {"cell": {"a": 7.737, "b": 8.047, "c": 8.668, "alpha": 104.62, "beta": 98.26, "gamma": 118.34}, "sites": [["Cu", "2i", 0.1412, 0.1001, 0.4326], ["C", "2i", 0.0039, 0.6531, 0.8909], ["C", "2i", 0.1032, 0.1735, 0.9139], ["C", "2i", 0.1483, 0.3159, 0.068], ["C", "2i", 0.199, 0.7692, 1.0082], ["C", "2i", 0.2338, 0.9081, 0.1593], ["C", "2i", 0.3559, 0.5071, 0.7046], ["C", "2i", 0.4393, 0.5948, 0.3208], ["N", "2i", 0.0852, 0.9366, 0.1987], ["N", "2i", 0.3489, 0.4252, 0.1825], ["N", "2i", 0.3725, 0.358, 0.6052], ["N", "2i", 0.48, 0.3592, 0.165], ["H", "2i", 0.0284, 0.4556, 0.2295], ["H", "2i", 0.2193, 0.1458, 0.8803], ["H", "2i", 0.2199, 0.5147, 0.6769], ["H", "2i", 0.3255, 0.7551, 0.9824], ["H", "2i", 0.3846, 1.0004, 0.2529], ["H", "2i", 0.3688, 0.6789, 0.3625], ["I", "2i", 0.1774, 0.846, 0.5715]], "relaxed_in": "r²SCAN+rVV10", "starting_structure": "a measured one from the Crystallography Open Database"}, "ground_state": {"method": "r²SCAN+rVV10", "program": "our DFT code", "energy_above_hull_meV_per_atom": 237, "magnetic_order": "none"}, "notes_on_the_results": {"notes": ["What a shell has below the lowest energy that is counted, as in the 2s bands of N, O and F, is left out, so its count can be short. That limit may run through a band here, so the marks and centres of C 2p and H 1s may depend on it.", "The remaining notes are on the crystal's structure and ground state.", "Its volume ends 7% smaller than in the measured structure from which it began. The calculation leaves out thermal and zero-point expansion."]}, "run_times": {"this_property": ["Our DFT code, r²SCAN+rVV10 single point with density of states (38 atoms, 4×4×4 k-mesh, 567-point k-mesh for the density of states): 2.2 min on 16 vCPUs (AMD EPYC)."]}}